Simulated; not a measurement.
{"formula": "ScZr5Cu6", "space_group": "Immm", "property": "a calculation that gave no result", "of": {"calculation": "magnetocrystalline anisotropy", "settings": {"functional": "r2SCAN", "self-consistent": false}}, "method": {"name": "magnetocrystalline anisotropy, for the crystal as relaxed in r²SCAN", "program": "dft"}, "notes": ["The remaining notes are on the crystal's structure and ground state.", "r²SCAN can give a metal moments that are too large, or that the real one lacks, and can choose the wrong order."], "structure": {"cell": {"a": 4.638, "b": 6.583, "c": 13.557}, "sites": [["Sc", "2a", 0, 0, 0], ["Zr", "2d", 0.5, 0, 0.5], ["Zr", "4i", 0, 0, 0.3479], ["Zr", "4j", 0.5, 0, 0.1768], ["Cu", "4h", 0, 0.2932, 0.5], ["Cu", "8l", 0, 0.2229, 0.17]], "relaxed_in": "r²SCAN", "starting_structure": "a calculated one from the Alexandria database"}, "ground_state": {"method": "r²SCAN", "program": "dft", "energy_above_hull_meV_per_atom": 39, "magnetic_order": "ferromagnetic"}, "notes_on_the_results": {"notes": ["The anisotropy is not settled, since the spins' response to spin–orbit coupling could not be solved."]}, "run_times": {"this_calculation": ["r²SCAN single point with force-theorem magnetic anisotropy, stopped by an error (12 atoms, 243 k-points, spin-polarised): 61 s on 16 vCPUs (AMD EPYC)."]}}